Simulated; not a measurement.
{"formula": "Ag2VO2(AsO4)", "space_group": "P-1", "property": "band gap under pressure", "method": {"name": "r²SCAN, from cells of slightly less and more volume with the shape and atoms relaxed, at 0 K", "program": "dft", "known_error": "In our tests of r²SCAN on nine mostly stiff crystals without moments, the gap's dE/d ln V was on average 1.0 eV from the measured one and its dE/dP 7 meV per GPa, though a soft crystal's error per GPa can be many times that."}, "notes": ["The remaining notes are on the crystal's structure and ground state.", "r²SCAN puts Cu's and Ag's filled d levels too high, so such a compound's gap is typically 0.8 to 1.5 eV too narrow, and can close."], "caution": "Some of these results are doubtful; see the notes after them.", "values": {"gap_slope_with_pressure_meV_per_GPa": 13.7, "gap_slope_with_log_volume_eV": -0.74, "least_direct_gap_slope_with_log_volume_eV": -0.64, "hydrostatic_bulk_modulus_GPa": 53.9}, "structure": {"cell": {"a": 6.424, "b": 6.376, "c": 7.098, "alpha": 92.69, "beta": 115.85, "gamma": 89.47}, "sites": [["Ag", "2i", 0.1098, 0.3851, 0.2106], ["Ag", "2i", 0.3136, 0.5956, 0.6514], ["V", "2i", 0.1196, 0.08, 0.7296], ["As", "2i", 0.3461, 0.8504, 0.1906], ["O", "2i", 0.0022, 0.7952, 0.4999], ["O", "2i", 0.1653, 0.9966, 0.2579], ["O", "2i", 0.2103, 0.2685, 0.9083], ["O", "2i", 0.2259, 0.8114, 0.926], ["O", "2i", 0.3963, 0.6191, 0.3075], ["O", "2i", 0.4075, 0.0053, 0.7201]], "relaxed_in": "r²SCAN", "starting_structure": "a calculated one from the Materials Project"}, "ground_state": {"method": "r²SCAN", "program": "dft", "energy_above_hull_meV_per_atom": 1, "band_gap_eV": 1.7, "magnetic_order": "none"}, "notes_on_the_results": {"notes": ["With 2% less and more volume (steps of 0.02 in ln V), and the shape and atoms relaxed, the pressure changes by +1.15 and −1.01 GPa, which is a bulk modulus of 53.9 GPa. Each 1% of volume changes a by 0.09%, b by 0.29% and c by 0.54%, and the angles too.", "The r²SCAN gap changes by +17 meV when squeezed and by −13 meV when stretched, so dE/d ln V is −0.74 eV and dE/dP is 13.7 meV per GPa.", "The least direct gap changes by +11 meV when squeezed and by −15 meV when stretched, so its dE/d ln V is −0.64 eV and its dE/dP is 12.0 meV per GPa.", "A slope of under 1 eV in the volume is within the method's error, so even its sign is unsure.", "The remaining notes are on the crystal's structure and ground state.", "The crystal's relaxation moved far from the starting structure."]}, "run_times": {"this_property": ["r²SCAN relaxation in a fixed cell, 11 runs (20 atoms, 150 k-points): from 36 s (6 steps) to 60 s (9 steps) on 16 vCPUs (AMD EPYC), summing to 8.9 min.", "r²SCAN single point with band energies, 3 runs (20 atoms, 36 k-points, bands at 72 k-points): 7 to 15 s each on 16 vCPUs (AMD EPYC), summing to 33 s.", "Together these used 2.5 vCPU-hours."]}}